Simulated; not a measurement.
{"formula": "Y3CoAl3", "space_group": "C2/m", "property": "magnetic ground state among collinear orders", "method": {"name": "r²SCAN", "program": "dft", "known_error": "On metals of V to Ni other than oxides and halides in our tests, it told rightly whether a magnet has a net moment or is an antiferromagnet in 82 of 96, made strong magnets' net moments 14% too large on average, and gave moments to 13 of 22 that have no magnetic order. Its competing phases and elements may have used any of our builds. Put on one zero, their energies agreed within 0.13 meV per atom in nine of ten, but about one magnetic run in fifty ended in another state."}, "notes": ["The moments are spins alone, and a site's is that within a sphere whose radius is about 0.4 of its atom's shortest bond.", "A label such as Y1 counts that element's sites, in the structure's order.", "r²SCAN puts the magnetic metals Cr, Fe and Co too low in energy beside many of their compounds, so one that has been made can seem unstable, most of all where that element is among its competing phases.", "Plain r²SCAN's moments in the antiferromagnetic metals that we tested were about right where the measured ones are large, but 1 to 2 μB too high where those are about 2 μB or less. Plain r²SCAN also gives moments, small or large, to many metals that have no magnetic order."], "caution": "Some of these results are doubtful; see the notes after them.", "values": {"magnetic_order": "antiferromagnetic", "kind_of_order_is_decided_in_this_method": true, "net_moment_μB_per_formula_unit": 0.0, "site_moments_μB": {"Y1": [0.05, -0.05], "Y2": [0.12, -0.12], "Y3": [0.13, -0.13], "Co": [1.21, -1.21]}, "list_of_orders": [{"order": "the ground state's order (spins opposed in none of the Co–Co pairs at 3.70 Å, all at 4.17 Å, none at 6.01 Å and none at 11.04 Å)", "energy_meV_per_magnetic_atom": -12.6}, {"order": "spins opposed in none of the Co–Co pairs at 3.70 Å, all at 4.17 Å, none at 6.01 Å and all at 11.04 Å", "energy_meV_per_magnetic_atom": -10.9}, {"order": "spins opposed in none of the Co–Co pairs at 3.70 Å, all at 4.17 Å, all at 6.01 Å and all at 11.04 Å", "energy_meV_per_magnetic_atom": -7.8}, {"order": "spins opposed in none of the Co–Co pairs at 3.70 Å, all at 4.17 Å, all at 6.01 Å and none at 11.04 Å", "energy_meV_per_magnetic_atom": -7.5}, {"order": "parallel spins on Co", "energy_meV_per_magnetic_atom": 0}, {"order": "spins opposed in all of the Co–Co pairs at 3.70 Å, half at 4.17 Å, half at 6.01 Å and none at 11.04 Å (0.9 μB on Co)", "energy_meV_per_magnetic_atom": 40}]}, "structure": {"cell": {"a": 11.429, "b": 3.717, "c": 15.281, "beta": 106.77}, "sites": [["Y", "4i", 0.0174, 0, 0.3877], ["Y", "4i", 0.1251, 0, 0.9225], ["Y", "4i", 0.2417, 0, 0.241], ["Co", "4i", 0.2921, 0, 0.6261], ["Al", "4i", 0.3172, 0, 0.4636], ["Al", "4i", 0.4029, 0, 0.923], ["Al", "4i", 0.4774, 0, 0.7702]], "relaxed_in": "r²SCAN", "starting_structure": "a calculated one from the Alexandria database"}, "ground_state": {"method": "r²SCAN", "program": "dft", "energy_above_hull_meV_per_atom": 37}, "notes_on_the_results": {"notes": ["By their coarse meshes of k-points, the list's energies can be several meV off.", "Spins are parallel out to 3.72 Å, and opposed in all of the Co–Co pairs at 4.13 Å. The spins form (001) layers 3.7 to 10.9 Å apart, two up and two down.", "This is the lowest state found from 15 collinear starts. The list's distances and energies, per Co, are from rougher runs with fewer k-points, on the structure relaxed from parallel spins. With the two compared states relaxed and with the full k-points, this state lies 12.7 meV per Co below the state whose large Co spins are parallel. The list leaves out further states, from −4.9 up.", "By our own fit to the orders' energies, the couplings compete. So a non-collinear order, which this search leaves out, may be lower."]}}